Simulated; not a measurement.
{"formula": "Sr3GaGe3", "space_group": "C2/m", "property": "Bader charges", "method": {"name": "r²SCAN, with Bader's analysis of the density", "program": "our DFT code", "known_error": "In our tests on over 100 crystals, our DFT code's and VASP's mean charges of an element differed by 0.01 e in the median, and by about 0.3 e at most, in perchlorates, where our DFT code's match a calculation with all the electrons."}, "notes": ["Sites are numbered by element in the order of the structure's list, and are given only where an element's atoms differ by 0.05 e or more.", "A Bader charge is not an oxidation state: in a salt it's usually smaller, and in an alloy it also counts how the atoms share the space.", "Our own script averages the atoms' charges, and gives any maximum of the density on a bond between two like atoms of a non-metal or metalloid to those atoms.", "Electrons between the atoms, as in an electride, count as an atom's unless the density has a maximum there."], "structure": {"cell": {"a": 11.684, "b": 4.677, "c": 14.597, "beta": 109.62}, "sites": [["Sr", "4i", 0.0195, 0, 0.3843], ["Sr", "4i", 0.105, 0, 0.9231], ["Sr", "4i", 0.2311, 0, 0.2281], ["Ga", "4i", 0.2802, 0, 0.6067], ["Ge", "4i", 0.3332, 0, 0.4489], ["Ge", "4i", 0.4007, 0, 0.924], ["Ge", "4i", 0.4749, 0, 0.7719]], "relaxed_in": "r²SCAN", "starting_structure": "a calculated one from the Alexandria database"}, "values": {"mean_charges_e": {"Sr": 1.31, "Ga": -0.23, "Ge": -1.24}, "charges_of_unlike_sites_e": {"Ge1": -1.02, "Ge2": -1.29, "Ge3": -1.4}, "mean_basin_volumes_Å3": {"Sr": 21.1, "Ga": 22.6, "Ge": 33.9}}, "ground_state": {"method": "r²SCAN", "program": "our DFT code", "energy_above_hull_meV_per_atom": 52, "magnetic_order": "none"}, "run_times": {"this_property": ["Our DFT code, r²SCAN single point with Bader charges (14 atoms, 288 k-points): 24 s on 16 vCPUs (AMD EPYC)."]}}